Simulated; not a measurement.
{"film": "NiSi2", "face": "NiSi₂(111)", "precursor": "Ni(CH2CHCH2)2", "co_reactants": ["SiH2Cl2"], "about": "A calculated cycle of thermal atomic layer deposition (ALD), in growth on one face of the film itself, so it says nothing of nucleation on another material. Its values are calculated, and use a measurement only where they say so. The precursor and the process may never have been tried, and volatility wasn't calculated. * marks an adsorbed species, (g) a gas and (s) a solid. Formulas show which atoms are joined, and no multiple bonds.", "caveat": "In rev-vdW-DF2's tests of this slab with Cl, CO and an adatom, a finer k-mesh than the energies' moved an energy of adsorption by up to 0.02 eV (2.5%), a wider cell (where the site was the same) by 0.009 eV (1.1%), and more held layers by 0.01 eV (1.2%), where the percentages are of those energies' mean size.", "series": ["Thermal ALD on NiSi₂(111) with SiH2Cl2, in which the metal's precursor changes", "Thermal ALD on NiSi₂(111) from Ni(CH2CHCH2)2, in which the co-reactant changes", "Thermal ALD from Ni(CH2CHCH2)2 and SiH2Cl2, in which the film or its face changes"], "conditions": "Ni(CH2CHCH2)2 at 10 Pa for 2 s, then SiH2Cl2 at 100 Pa for 10 s, each followed by 5 s in vacuum.", "method": {"slab": "The slab was cut from the crystal at rev-vdW-DF2's lattice (a = 5.437 Å), and is 10.9 Å thick, with its lowest 50% of atoms held and Si outermost. In rev-vdW-DF2 it had the lowest surface energy of 18 endings of 9 low-index faces that aren't polar, each in its smallest cell, at chemical potentials midway between those of the film's equilibria with its two neighbouring solids.", "dft": "Plane-wave PAW DFT in our DFT code. Each adsorbed fragment and each step was calculated alone on a slab about 11 to 14 Å wide. Learned potentials proposed poses and paths, and rev-vdW-DF2 gave the structures and the adsorbates' harmonic vibrations. r²SCAN+rVV10, optB88-vdW and RPBE are single points on those. optB88-vdW is close kin to rev-vdW-DF2, so their agreement shows little. RPBE has no dispersion, and can leave a molecule unbound on those structures, which acts as a false barrier to its landing, so its kinetics means little for bulky precursors.", "network": "The steps were listed by rule: the loss of each ligand, the scissions of small fragments, chosen transfers of H and of ligands, and the ways to volatile products. A step outside that list may be faster. A metal complex or silane that any of our cycles doses is taken only in the pose in which it lands, even where a step makes it on the face. Some have a form that is lower by 0.2 to about 2 eV, so such a step can be far too slow. A larger ligand breaks down only by the one or two routes that a rough search with the learned potential PET-MAD found easiest, and takes H in one order. That choice matters: for one Ru precursor, adding other cycles' carbon fragments cut the growth 7 to 600 times, and the precursor's own deposition thousands of times.", "rates": "Harmonic transition-state theory, on the adsorbates' own modes less a saddle's lowest, with those under 50 cm⁻¹ raised to that, and ideal gases with their full entropy. There's no tunnelling, and equivalent paths count once. Diffusion and a molecule's landing in its adsorbed state are assumed to have no barrier. An atom joins or leaves a solid, with no barrier, as a bare adatom. On a flat face a lone one usually lies well above the solid, so the last ligand may leave more easily at a real step or island. A metal atom can also do so with one of the face's O, as at a kink, and in a further run with one halogen. Either can give etching, which may or may not be real. Where DFT's layers of a compound film's own elements, or of Al or Zn, gather into islands, atoms also pass straight between those and the solids, which can speed etching as well as growth, though a step's values are a lone adatom's. Other atoms first have to leave theirs.", "simulation": "Our own mean-field rate equations, with 15 sites a nm² and nothing fitted to measurements, ran from the clean face for up to 100 cycles. Residues can go on building up for thousands, so even a growth that isn't marked as still changing may later fall, or stop. By-products never return, one with a metal, Si or B but no C or H leaves no faster than its vapour pressure in that functional allows (where it isn't also a reactant, and the calculated solids and 100 Pa of O2 can make it up; RPBE's is often many powers of ten above the others', and can give false etching), and the face keeps its structure. In a cycle, residues stay on top and block the face, and a solid that their chemical potentials favour is only noted. The precursor was also run by itself, on the steps that all its cycles on this face share, and once more with its metal's carbides, nitrides, oxides and phosphides free to grow and one atomic layer of the film within reach. Any carbon of its own can also become graphite, with no barrier, in a third such run, and in no other. In those three its own O, and its N except on a nitride, are crowded as its other fragments are. No other solid has a surface of its own, so the model can miss the growth of an oxide that ends a real window. The cycles ended sooner only where they repeated exactly, or were very slow to integrate. Any others are marked as still changing if their deposit varied by over 5% plus 0.005 atoms a nm² in the last 30, unless they swing. A swing's mean can depend on the time steps. The metal and each calculated compound of the film's two elements can grow, with no barrier to nucleation or to mixing, though a bare metal atom reaches a compound only through its pure solid, and one atomic layer of the earlier film can react in each cycle, or in the whole of a reactant's run by itself. Many windows rest on that depth. Si or B that nothing takes up stays adsorbed, so its dose limits itself by assumption. Bare foreign adatoms that are under 1e-20 a site name no solid, unless the face also holds islands of them, or bare carbon chains.", "crowding": "A fragment's binding weakens as in DFT's layers of it, or of one with the same two or more atoms other than H, and steeply beyond the densest, which a small cell can make too sharp for a large ligand. Any other, and NH3, is raised by the layer's spreading pressure times its van der Waals footprint, and if it's volatile by at most its binding. Any attraction in DFT's layers is left out, unless single atoms gather into islands. A gas with a calculated vapour pressure counts as volatile above 1e-4 Pa, a sharp switch that can itself start or stop the growth. Only this cycle's own layers lend their curves, so another cycle on this face may crowd the same fragment differently. A molecule that may lie on top of the layer takes almost no room, so one that evaporates slowly can pile up past a layer. A metal complex's saddle is raised as its reactants are, and any other by the mean of its two sides. There are no hydrogen bonds between unlike species, so NH3 and H2O are hindered too much. In 5678 of our rev-vdW-DF2 calculations of a fragment or a saddle in a layer of another, made after this rule was chosen, the mean rise was 0.52 eV, and 0.80 eV by this rule, whose mean error was 0.50 eV (77% of the rises' mean size). 40% of those layers were of O, CO, Cl or F, and 75% on pure metals. A full layer can jam, since a step's products need their whole size in it, which can give a false lack of growth. Growth can be very sensitive to those sizes: making one residue 7% smaller cut one cycle's a hundredfold, and giving fragments that differ only in H their own sizes, in place of one, moved some onsets by over 200 K, in several functionals alike. The model also assumes that H crowds only H, that bare metal atoms crowd only each other, that a co-reactant's own O, N, halogen, Si, B, Al or Zn species crowd only each other (but for O beside a halide or oxide precursor), and that all the rest crowd each other. In DFT's layers those groups do crowd each other. The assumption stands in for a real layer's defects and for reactions on top of it, so the groups' amounts can add up to more than a real face holds. One further run has a single group. Where a layer was calculated in two cells, and its lone fragment binds more strongly in the wider one than in the narrower, that gain is left out, as is any smaller repulsion."}, "checks_against_measurements": ["This model missed our pass mark against published processes (70% of each outcome right, and temperatures within 50 K, better than guessing their median and 75% in order). So did an earlier version, whose cases guided its changes. It ran at its own doses, on flat faces, and is fitted to no case, but wasn't built blind to any. Growth counted, self-limited or not, at any temperature that the paper tried, unless one foreign solid stayed favoured. The figures are rev-vdW-DF2's. Its new cases are too few for a pass. Of 6 processes that grew the metal, it grew it in 3, but all of those are just old cases with one more dose. In 6 that grew an oxide or a nitride, it grew no metal, but nothing else either. For 7 precursors, its temperatures of decomposition were a mean 219 K from the published ones (42% of the absolute temperature; +162 K with its sign), or 120 K (23%; +40 K) if their carbon can become graphite, against 85 K for guessing their median. Many of the published ones are only upper bounds, and one is disputed. On the old cases, which are no test of the changes, it grew the metal in 19 of the 24 that did (RPBE in 4, and rev-vdW-DF2 in 2 if every adsorbate crowds every other), and wrongly in 3 of the 11 that didn't. It was off by 78 K (16%; +58 K) in 18 lowest reported temperatures of growth, against 47 K for guessing, and by 267 K (50%; +255 K) in 8 of decomposition, or 126 K (24%; +37 K) with graphite, against 86 K. Temperatures outside 50 to 650 °C count as those ends, and without graphite 9 of the 15 precursors didn't decompose below 650 °C. Most of the processes that grew the metal burn the ligands of Ru, Rh or Ir, and none confirms the model's growth from a chloride, or of a silicide or an aluminide.", "Against the tabulated enthalpies of 26 whole reactions of 12 precursors (halides, carbonyls and RuO₄), for each molecule of precursor, the mean absolute error was 1.57 eV (47% of the mean size) in rev-vdW-DF2, 1.59 (47%) in r²SCAN+rVV10, 1.94 (57%) in optB88-vdW and 1.76 (52%) in RPBE. Every one was too far uphill in every method, so the methods' spread doesn't show this error. VASP repeated three of them in all but RPBE, and was a further 0.05 to 0.36 eV uphill (2% to 13% of the error). In rev-vdW-DF2, 93 differences between them of over 0.3 eV (5.1 on average) were 15% off, and 95% had the right sign. So rev-vdW-DF2 missed our pass mark (0.5 eV and 15%). For 3 that burn two precursors' ligands, the mean absolute error was 5.53 eV (8.9% of the mean size) in rev-vdW-DF2, 4.46 (7.1%) in r²SCAN+rVV10, 5.67 (9.1%) in optB88-vdW and 4.88 (7.8%) in RPBE. So rev-vdW-DF2 missed our pass mark (the same).", "Against 15 barriers of small molecules on Ru, Rh, Ir and NiAl, derived from measurements (three are those of functionals that match molecular beams, one of them RPBE), the mean absolute error was 0.41 eV (46% of the mean size) in rev-vdW-DF2, 0.50 (55%) in r²SCAN+rVV10, 0.35 (39%) in optB88-vdW and 0.16 (18%) in RPBE. On average rev-vdW-DF2 put the 7 from the gas 0.56 eV (77%) too low, the 5 splittings on the surface 0.29 eV (31%) too low and the 3 recombinations 0.28 eV (22%) too high. In rev-vdW-DF2, 29 differences between them of over 0.2 eV (0.87 on average) were 58% off, and 86% had the right sign. So rev-vdW-DF2 missed our pass mark (0.2 eV and 25%, with differences under 50% off and 85% right in sign). RPBE met it. Trends between faces are barely tested. No measured case had a halogen, a precursor or a large ligand, or was on Mo or a silicide.", "Against 9 binding energies of H, O and small molecules on Ru, Rh and Ir, derived from measurements, the mean absolute error was 0.33 eV (29% of the mean size) in rev-vdW-DF2, 0.49 (43%) in r²SCAN+rVV10, 0.33 (29%) in optB88-vdW and 0.29 (25%) in RPBE. In rev-vdW-DF2, all of them were too strong. RPBE's error is mostly that of NH₃ and two alkanes, which it binds too weakly or not at all. In rev-vdW-DF2, 7 differences between them of over 0.2 eV (0.61 on average) were 25% off, and 100% had the right sign. So rev-vdW-DF2 missed our pass mark (0.2 eV and 25%, with differences under 50% off and 85% right in sign). Trends between faces are barely tested. No measured case had a halogen, a precursor or a large ligand, or was on Mo or a compound."], "this_network": {"fragments": 59, "steps": {"with a saddle": 83, "with no saddle on their lowest proposed path": 3, "dropped, since a fragment of theirs falls apart by itself": 1}, "layers": 13}, "how_steps_are_given": "Each functional's list is the reaction energy and the barrier (electronic, in eV), and log10 of the rate constant per second at 200, 300 and 400 °C. All are for the bare face, and count from reactants that lie apart, so crowding changes them. A rate is the constant times each reactant's coverage, and a landing's is for one site at its dose's pressure. The bonds and the prefactor are rev-vdW-DF2's, and the prefactor goes with the electronic barrier at 300 °C. The lists of fastest steps rank only scissions, chosen transfers and desorption, and not additions or most other reverse steps, which may be faster.", "cycle": {"simulation": "rev-vdW-DF2's at 250 °C", "outcome": "unlimited growth, off the film's composition, with solid C favoured", "its last cycle's balance for each Ni atom, to two figures, without traces but with side reactions, which an endless supply of gas can make huge": "Ni(CH2CHCH2)2(g) → 0.98 Ni(s) + CH3CHCH2(g) + CH2CCH2(g)", "route": "One closed route along that cycle's net flows, for one unit of Ni. Others run beside it, so its net reaction needn't be the balance. On balance this route takes up no SiH2Cl2.", "net": {"reaction": "Ni(CH2CHCH2)2(g) → Ni(s) + CH3CHCH2(g) + CH2CCH2(g)", "electronic energy, and free energy at 200, 300 and 400 °C with each gas at 1 bar, in eV": {"rev-vdW-DF2": [0.23, -0.68, -0.86, -1.04], "r²SCAN+rVV10": [0.3, -0.61, -0.79, -0.96], "optB88-vdW": [0.18, -0.73, -0.91, -1.08], "RPBE": [0.12, -0.79, -0.96, -1.14]}, "agreement": "The functionals agree on the sign at 300 °C, where they differ by up to 0.17 eV, or 19% of its mean size.", "by_other_methods": {"about": "Enthalpy at 298 K, partly from measurement. The gases and the solid's free atoms are in each method, in Gaussians, with rev-vdW-DF2's vibrations. The atoms condense by their elements' measured enthalpies of sublimation (CRC Handbook, 2000), and a compound forms from its elements in rev-vdW-DF2. It has no spin–orbit coupling, whose lowering of a heavy atom would put deposition further downhill. No rate or simulation uses it. Against the tabulated enthalpies of 12 reductions of gaseous halides and oxides by H₂, the mean absolute error was 0.46 eV (20% of the mean size) in ωB97M-V, 0.55 (23%) in ωB97M(2) and 0.35 (15%) in CCSD(T). So ωB97M-V missed our pass mark (0.5 eV and 15%). On the 26 reactions by which the slabs' methods were checked, the mean absolute error was 0.72 eV (21% of the mean size) in ωB97M-V, 0.85 (25%) in ωB97M(2) and 0.32 (9.4%) in CCSD(T). On the 3 that burn ligands, the mean absolute error was 1.68 eV (2.7% of the mean size) in ωB97M-V, 1.68 (2.7%) in ωB97M(2) and 0.32 (2.1%) in CCSD(T) (on the 1 that gave a value). No scored case had Rh or Ir. The double hybrid ωB97M(2) can break down on Ni and Co complexes: it gives 4.0 eV for Ni(CO)4 → Ni + 4 CO, over twice CCSD(T)'s 1.9. No scored case had Co.", "enthalpy_at_25_°C_eV": {"CCSD(T)": 0.39, "ωB97M-V": -0.54, "ωB97M(2)": 1.32}}}, "doses": [{"dose": "Ni(CH2CHCH2)2", "sum": "Ni(CH2CHCH2)2(g) → Ni(s) + CH3CHCH2(g) + CH2CCH2(g)", "steps": [{"step": "Ni(CH2CHCH2)2(g) → Ni(CH2CHCH2)2*", "rev-vdW-DF2": [-2.9, 0.0, 3.8, 3.8, 3.8], "r²SCAN+rVV10": [-3.17, 0.0, 3.8, 3.8, 3.8], "optB88-vdW": [-2.99, 0.0, 3.8, 3.8, 3.8], "RPBE": [-1.52, 0.0, 3.8, 3.8, 3.8]}, {"step": "Ni(CH2CHCH2)2* → Ni(CH2CHCH2)* + CH2CHCH2*", "rev-vdW-DF2": [-0.58, 0.17, 11.3, 11.7, 11.9], "r²SCAN+rVV10": [-0.65, 0.15, 11.5, 11.8, 12.1], "optB88-vdW": [-0.49, 0.15, 11.5, 11.8, 12.0], "RPBE": [-0.61, 0.08, 12.3, 12.5, 12.6], "bonds_at_the_saddle": "Ni–C 2.82 Å", "log10_prefactor": 13.1}, {"step": "Ni(CH2CHCH2)* → Ni(CH2CCH2)* + H*", "rev-vdW-DF2": [0.79, 1.73, -3.0, -0.1, 2.0], "r²SCAN+rVV10": [0.78, 1.83, -4.1, -1.0, 1.3], "optB88-vdW": [0.77, 1.74, -3.1, -0.1, 2.0], "RPBE": [0.88, 1.71, -2.7, 0.2, 2.2], "bonds_at_the_saddle": "C–H 2.04 Å", "log10_prefactor": 15.2}, {"step": "Ni(CH2CCH2)* → Ni* + CH2CCH2*", "rev-vdW-DF2": [-0.34, 0.27, 9.9, 10.4, 10.8], "r²SCAN+rVV10": [-0.42, 0.31, 9.5, 10.1, 10.5], "optB88-vdW": [-0.3, 0.21, 10.6, 11.0, 11.3], "RPBE": [-0.29, 0.14, 11.4, 11.6, 11.8], "bonds_at_the_saddle": "Ni–C 2.88 Å", "log10_prefactor": 12.8}, {"step": "CH2CHCH2* + H* → CH3CHCH2*", "rev-vdW-DF2": [-0.15, 0.72, 6.9, 8.2, 9.1], "r²SCAN+rVV10": [-0.06, 0.79, 6.1, 7.6, 8.6], "optB88-vdW": [-0.13, 0.76, 6.4, 7.8, 8.8], "RPBE": [-0.24, 0.59, 8.2, 9.3, 10.0], "bonds_at_the_saddle": "C–H 1.38 Å", "log10_prefactor": 14.5}, {"step": "CH3CHCH2* → CH3CHCH2(g)", "rev-vdW-DF2": [1.07, 1.07, 7.2, 9.0, 10.3], "r²SCAN+rVV10": [1.23, 1.23, 5.4, 7.6, 9.1], "optB88-vdW": [1.1, 1.1, 6.8, 8.7, 10.1], "RPBE": [0.33, 0.33, 13.0, 13.1, 13.1], "log10_prefactor": 18.4}, {"step": "CH2CCH2* → CH2CCH2(g)", "rev-vdW-DF2": [2.04, 2.04, -2.7, 0.9, 3.5], "r²SCAN+rVV10": [2.32, 2.32, -5.7, -1.5, 1.4], "optB88-vdW": [1.99, 1.99, -2.1, 1.4, 3.9], "RPBE": [1.17, 1.17, 6.5, 8.6, 10.0], "log10_prefactor": 18.9}, {"step": "Ni* → Ni(s)", "reaction_energy_eV": {"rev-vdW-DF2": 0.28, "r²SCAN+rVV10": 0.28, "optB88-vdW": 0.23, "RPBE": 0.4}}]}]}, "competing_reactions": {"fastest_steps_of_each_reactant_and_ligand": {"Ni(CH2CHCH2)2*": [{"step": "Ni(CH2CHCH2)2* → Ni(CH2CHCH2)* + CH2CHCH2*", "values": "as above"}, {"step": "Ni(CH2CHCH2)2* + H* → Ni(CH2CHCH2)* + CH3CHCH2*", "note": "Its top is the highest of several saddles.", "rev-vdW-DF2": [-0.73, 0.65, 6.2, 7.5, 8.5], "r²SCAN+rVV10": [-0.71, 0.81, 4.5, 6.2, 7.3], "optB88-vdW": [-0.62, 0.68, 5.9, 7.3, 8.3], "RPBE": [-0.85, 0.54, 7.4, 8.5, 9.3], "bonds_at_the_saddle": "Ni–C 2.75 Å, C–H 1.10 Å", "log10_prefactor": 13.3}, {"step": "Ni(CH2CHCH2)2* → Ni(CH2CHCH2)(CH2CHCH)* + H*", "rev-vdW-DF2": [0.16, 1.34, 0.5, 2.6, 4.2], "r²SCAN+rVV10": [-0.01, 1.38, 0.0, 2.3, 3.9], "optB88-vdW": [0.17, 1.38, 0.1, 2.3, 3.9], "RPBE": [0.18, 1.41, -0.3, 2.0, 3.7], "bonds_at_the_saddle": "C–H 1.62 Å", "log10_prefactor": 14.5}, {"step": "Ni(CH2CHCH2)2* → Ni(CH2CHCH2)2(g)", "rev-vdW-DF2": [2.9, 2.9, -12.0, -6.8, -3.1], "r²SCAN+rVV10": [3.17, 3.17, -14.9, -9.2, -5.2], "optB88-vdW": [2.99, 2.99, -12.9, -7.6, -3.8], "RPBE": [1.52, 1.52, 2.7, 5.3, 7.2], "log10_prefactor": 18.7}], "SiH2Cl2*": [{"step": "SiH2Cl2* → SiH2Cl2(g)", "rev-vdW-DF2": [0.36, 0.36, 12.5, 12.9, 13.1], "r²SCAN+rVV10": [0.37, 0.37, 12.3, 12.8, 13.1], "optB88-vdW": [0.45, 0.45, 11.5, 12.1, 12.5], "RPBE": [-0.19, 0.0, 13.0, 13.1, 13.1], "log10_prefactor": 16.1}, {"step": "SiH2Cl2* → SiHCl2* + H*", "rev-vdW-DF2": [-0.76, 0.5, 7.4, 8.2, 8.8], "r²SCAN+rVV10": [-0.96, 0.56, 6.8, 7.7, 8.4], "optB88-vdW": [-0.75, 0.54, 7.0, 7.8, 8.4], "RPBE": [-0.63, 0.59, 6.5, 7.5, 8.1], "bonds_at_the_saddle": "Si–H 1.65 Å", "log10_prefactor": 12.6}, {"step": "SiH2Cl2* → SiH2Cl* + Cl*", "rev-vdW-DF2": [-0.87, 0.58, 6.2, 7.2, 8.0], "r²SCAN+rVV10": [-1.01, 0.68, 5.2, 6.4, 7.2], "optB88-vdW": [-0.86, 0.6, 6.0, 7.1, 7.8], "RPBE": [-0.74, 0.85, 3.4, 4.9, 6.0], "bonds_at_the_saddle": "Cl–Si 2.25 Å", "log10_prefactor": 12.3}], "CH2CHCH2*": [{"step": "CH2CHCH2* → CH2CCH2* + H*", "rev-vdW-DF2": [0.18, 1.29, 1.3, 3.5, 5.0], "r²SCAN+rVV10": [0.05, 1.21, 2.2, 4.2, 5.6], "optB88-vdW": [0.23, 1.4, 0.1, 2.5, 4.2], "RPBE": [0.29, 1.42, 0.0, 2.4, 4.1], "bonds_at_the_saddle": "C–H 1.73 Å", "log10_prefactor": 14.8}, {"step": "CH2CHCH2* → CH2CHCH* + H*", "rev-vdW-DF2": [0.25, 1.54, -0.6, 2.0, 3.8], "r²SCAN+rVV10": [0.1, 1.57, -0.9, 1.8, 3.6], "optB88-vdW": [0.21, 1.61, -1.3, 1.4, 3.4], "RPBE": [0.17, 1.52, -0.4, 2.2, 4.0], "bonds_at_the_saddle": "C–H 1.41 Å", "log10_prefactor": 15.5}, {"step": "CH2CHCH2* → CH2CH* + CH2*", "rev-vdW-DF2": [0.81, 1.84, -5.0, -1.7, 0.7], "r²SCAN+rVV10": [0.8, 1.83, -4.9, -1.6, 0.8], "optB88-vdW": [0.77, 1.86, -5.1, -1.8, 0.6], "RPBE": [0.71, 1.95, -6.0, -2.5, 0.0], "bonds_at_the_saddle": "C–C 2.54 Å", "log10_prefactor": 14.6}]}, "the_precursor_alone": {"about": "One dose and purge of the precursor on the clean face at 400 °C, in rev-vdW-DF2's simulation.", "gases_given_off_less_taken_up_per_nm2": {"CH2CCH2(g)": 820, "Ni(CH2CHCH2)2(g)": -820, "CH3CHCH2(g)": 820, "H2(g)": 0.18, "C2H2(g)": 0.05, "CH3(g)": 0.023, "C2H4(g)": 0.011}, "left_on_each_nm2": {"Ni*": 16}, "one_of_its_routes": "Ni(CH2CHCH2)2(g) → Ni(s) + CH3CHCH2(g) + CH2CCH2(g)", "steps": [{"step": "Ni(CH2CHCH2)2(g) → Ni(CH2CHCH2)2*", "values": "as above"}, {"step": "Ni(CH2CHCH2)2* → Ni(CH2CHCH2)* + CH2CHCH2*", "values": "as above"}, {"step": "Ni(CH2CHCH2)* → Ni(CH2CCH2)* + H*", "values": "as above"}, {"step": "Ni(CH2CCH2)* → Ni* + CH2CCH2*", "values": "as above"}, {"step": "CH2CHCH2* + H* → CH3CHCH2*", "values": "as above"}, {"step": "CH3CHCH2* → CH3CHCH2(g)", "values": "as above"}, {"step": "CH2CCH2* → CH2CCH2(g)", "values": "as above"}, {"step": "Ni* → Ni(s)", "values": "as above"}]}, "by_thermodynamics": {"about": "Each reactant's most favourable overall reaction by itself or with the film, whatever its rate, among the calculated solids and this network's gases, by rev-vdW-DF2's free energy at 300 °C.", "Ni(CH2CHCH2)2": {"reaction": "7 NiSi2(s) + Ni(CH2CHCH2)2(g) → 8 NiSi(s) + 6 SiC(s) + 5 H2(g)", "electronic energy, and free energy at 200, 300 and 400 °C with each gas at 1 bar, in eV": {"rev-vdW-DF2": [-5.51, -8.08, -8.41, -8.75], "r²SCAN+rVV10": [-5.16, -7.73, -8.06, -8.4], "optB88-vdW": [-6.1, -8.66, -8.99, -9.33], "RPBE": [-2.98, -5.55, -5.88, -6.22]}, "agreement": "The functionals agree on the sign at 300 °C, where they differ by up to 3.11 eV, or 40% of its mean size."}, "SiH2Cl2": {"reaction": "SiH2Cl2(g) → 1/2 Si(s) + 1/2 SiCl4(g) + H2(g)", "electronic energy, and free energy at 200, 300 and 400 °C with each gas at 1 bar, in eV": {"rev-vdW-DF2": [-0.11, -0.29, -0.31, -0.35], "r²SCAN+rVV10": [-0.09, -0.27, -0.3, -0.33], "optB88-vdW": [-0.08, -0.26, -0.29, -0.32], "RPBE": [0.05, -0.13, -0.16, -0.19]}, "agreement": "The functionals agree on the sign at 300 °C, where they differ by up to 0.15 eV, or 57% of its mean size."}}, "decomposition_in_the_gas": {"method": "Single points in Gaussian bases in our DFT code, on PBE0-D3(BJ) structures, for the single steps that a search with the learned potential OrbMol-v2 found likeliest. Saddles have transition-state theory's rates, and bonds that break without one a ceiling, from rejoining at every collision. The rates are for 10 Pa of the vapour in 100 Pa of N2, and are forward ones alone, so less is lost where the products rejoin. Surfaces, chains and routes of several steps aren't counted, and can be far faster. Against 5 measured rates of silanes' and aluminium alkyls' eliminations at high pressure, the rates were off by a mean factor of 18.1 in ωB97M-V, 19.8 in PBE0-D3(BJ) and 86.0 in r²SCAN-D4. As free-energy barriers, in ωB97M-V, 8 differences between them of over 0.2 eV (0.68 on average) were 29% off, and 100% had the right sign. So ωB97M-V missed our pass mark (tenfold, with differences under 50% off and 85% right in sign). No transition metal's rate was checked, nor the slowing at low pressure. These rates aren't in the simulation.", "Ni(CH2CHCH2)2": {"fastest_at_400_°C": "Ni(CH2CHCH2)2 → Ni + CH2CHCH2CH2CHCH2", "doubts": ["Some of these results are doubtful; see the notes after them."], "log10 of a ceiling on the calculated channels' forward rate per second at 200, 300 and 400 °C": {"ωB97M-V": [-9.1, -4.5, -1.2], "PBE0-D3(BJ)": [-11.0, -6.0, -2.5], "r²SCAN-D4": [-18.6, -11.8, -7.0], "ωB97M(2)": [-25.7, -17.7, -12.1], "CCSD(T)": [-18.4, -12.1, -7.7]}, "notes_on_the_results": {"doubts": ["The fastest channel, Ni(CH2CHCH2)2 → Ni + CH2CHCH2CH2CHCH2, needs a change of spin, so its real rate may be lower by many powers of ten.", "ωB97M-V's energy of Ni(CH2CHCH2)2 → Ni + CH2CHCH2CH2CHCH2 is 84 kJ/mol below CCSD(T)'s 334 (both electronic), so the main value is unsure.", "The energy of Ni(CH2CHCH2)2 → Ni + CH2CHCH2CH2CHCH2 by ωB97M(2) lies 66 kJ/mol outside the other functionals' 250 to 357 (all electronic). Either side may be wrong."]}}, "SiH2Cl2": {"fastest_at_400_°C": "SiH2Cl2 → SiHCl + HCl", "log10 of the calculated channels' forward rate per second at 200, 300 and 400 °C": {"ωB97M-V": [-18.9, -13.3, -9.4], "PBE0-D3(BJ)": [-17.4, -12.1, -8.4], "r²SCAN-D4": [-18.2, -12.7, -8.9], "ωB97M(2)": [-19.7, -14.0, -10.0], "CCSD(T)": [-19.3, -13.6, -9.7]}}}}, "simulated_growth": {"about": "Simulated every 25 °C. Growth is the metal's atoms a nm² in the last cycle, and counts from 0.15. It's unlimited, as in chemical vapour deposition, if it's over 30 or if a dose of the precursor by itself still deposits over a quarter as much after 200 to 1,900 s of it, on the shared steps, which lack any traps or routes that this cycle's add. That deposit may then still be changing, by tenfold or more. What one reactant deposits otherwise is named at about that share, and etching is a net loss of the metal. Such rates assume an endless supply of gas. Self-limited growth needn't be saturated, since the cycle may clear the residues that stop a reactant by itself. A window is where growth is self-limited, the metal's share of the deposit is within 9 at.% of the film's, the precursor doesn't go on depositing with its residues, and no foreign solid is named. One is named only if it's favoured at the end of every dose (in unlimited growth, of the precursor's), among the elements and the incomplete set of compounds, nearly all binary, that were calculated. The face also has to hold over one atom a nm² of each of its foreign elements, even if only in whole ligands, so a solid may be favoured within a window too. Of several, the one that gains most for each of its atoms is named, though another may be more stable. All four functionals put every checked deposition from a halide, a carbonyl or RuO4 too far uphill, by about half of its enthalpy's mean size, so a lack of growth, or etching, may be false even where they agree.", "doubt": "Any metal from the precursor by itself grows at this compound face's rates, though it would soon cover the face, so such growth may be false. The precursor's carbon has no sink in the model's main runs, so any that stays shuts the face, and limits the growth by assumption. A lack of deposition by the precursor alone, or a window's upper end, is therefore no sign that it's stable. In the other limit, if its carbon can also become graphite with no barrier, which may be too easy, the precursor alone first goes on depositing at 250 °C in rev-vdW-DF2. Only bare C atoms and chains become graphite, so any other fragments can jam the face, and delay that by over 100 K. Growth counts as self-limited at 300 °C in optB88-vdW, though it's unlimited at a lower temperature. Only thresholds tell the two apart, so it may still rise in step with the dose. At 225 °C in RPBE, where no growth is given, Ni starts to deposit within 200 more cycles, though perhaps not as the pure film. A functional was run so long at one temperature at most, so growth may start late at others too. Near or below the simulated amounts of Ni*, CH2CHCH2* and Cl*, DFT's layers rebuild the face or react, so their saturation is unsure, and a real face may go on reacting.", "rev-vdW-DF2": {"outcomes": {"50 to 125 °C": "no growth of NiSi2", "150 to 225 °C": "no growth of NiSi2, with solid C favoured", "250 to 650 °C": "unlimited growth, off the film's composition, with solid C favoured"}, "°C": [100, 150, 200, 250, 300, 350, 400], "Ni in a cycle": [0.078, 0, 0.018, 0.63, 8.4, 89, 800], "Si in a cycle": [0.037, 0, 0, 0, 0.029, 0.21, 0.89], "Ni from the precursor alone, with no sink for its carbon": [0.013, 0.018, 0.018, 0.42, 8.0, 89, 800], "Ni from the precursor alone, if its residues can form solids, and its carbon graphite, with no barrier": [0.013, 0.018, 0.018, 0.42, 8.0, 89, 800], "still_changing_in_the_last_cycle": "75 to 100 °C", "earlier_cycles_that_did_grow_where_the_last_doesn't,_if_ten_or_more": {"100 °C": 39, "125 °C": 12, "150 °C": 17, "175 °C": 13, "225 °C": 12}, "C left in broken ligands by its first dose": [9.4, 0.98, 3.1, 1.8, 0.13, 0, 0], "at_225_°C_where_the_cycles_give_no_growth": {"left_on_each_nm2": {"Ni*": 16, "Cl*": 6.1, "Ni(CH2CHCH2)*": 3.6, "NiCl*": 0.99}, "most_limiting_step": "Ni(CH2CHCH2)* → Ni(CH2CCH2)* + H*, in the dose and purge of Ni(CH2CHCH2)2. Its barrier on the bare face is 1.73 eV. Made ten times faster both ways, it raises the growth a few cycles later from 0.1 to 0.54, the most of 5 tried that pile up no residue. Over the last 20 of 200 more cycles the mean growth is 0.54 with that haste, and 0.1 without."}}, "r²SCAN+rVV10": {"outcomes": {"50 to 200 °C": "no growth of NiSi2", "225 °C": "unlimited growth, off the film's composition", "250 to 650 °C": "unlimited growth, off the film's composition, with solid C favoured"}, "°C": [100, 150, 200, 250, 300, 350, 400], "Ni in a cycle": [0.011, 0, 0.042, 0.51, 5.4, 41, 250], "Si in a cycle": [0.0056, 0, 0, 0, 0, 0.0098, 0.064], "Ni from the precursor alone, with no sink for its carbon": [0, 0.006, 0.017, 0.49, 5.0, 40, 250], "Ni from the precursor alone, if its residues can form solids, and its carbon graphite, with no barrier": [0, 0.006, 0.017, 0.49, 5.0, 40, 250], "still_changing_in_the_last_cycle": "50 and 125 to 150 °C", "earlier_cycles_that_did_grow_where_the_last_doesn't,_if_ten_or_more": {"50 °C": 13, "75 °C": 21, "100 °C": 17, "125 °C": 14, "200 °C": 18}, "C left in broken ligands by its first dose": [11, 9.3, 7.3, 0.61, 0.51, 0.8, 0.36], "at_200_°C_where_the_cycles_give_no_growth": {"left_on_each_nm2": {"Ni*": 16, "Cl*": 5.7, "Ni(CH2CHCH2)*": 3.6, "NiCl*": 1.2}, "most_limiting_step": "CH2CHCH2* → CH2CCH2* + H*, in the dose and purge of Ni(CH2CHCH2)2. Its barrier on the bare face is 1.21 eV. Made ten times faster both ways, it raises the growth a few cycles later from 0.042 to 0.33, the most of 5 tried that pile up no residue. Over the last 20 of 200 more cycles the mean growth is 0.33 with that haste, and 0.04 without."}}, "optB88-vdW": {"outcomes": {"50 to 125 °C": "no growth of NiSi2", "150 to 200 °C": "no growth of NiSi2, with solid C favoured", "225 °C": "self-limited growth, off the film's composition, with solid C favoured", "250 to 275 °C": "unlimited growth, off the film's composition, with solid C favoured", "300 °C": "self-limited growth, off the film's composition", "325 to 650 °C": "unlimited growth, off the film's composition, with solid C favoured"}, "°C": [100, 150, 200, 250, 300, 350, 400], "Ni in a cycle": [0.038, 0, 0.043, 1.1, 8.1, 76, 410], "Si in a cycle": [0.018, 0, 0, 0, 0.016, 0.07, 0.66], "Ni from the precursor alone, with no sink for its carbon": [0.021, 0.019, 0.015, 0.63, 0.3, 73, 410], "Ni from the precursor alone, if its residues can form solids, and its carbon graphite, with no barrier": [0.021, 0.019, 0.015, 0.63, 0.3, 74, 420], "still_changing_in_the_last_cycle": "100 to 125 °C", "earlier_cycles_that_did_grow_where_the_last_doesn't,_if_ten_or_more": {"125 °C": 47}, "C left in broken ligands by its first dose": [9.4, 9.5, 3.7, 5.2, 6.7, 2.4, 0.13], "at_200_°C_where_the_cycles_give_no_growth": {"left_on_each_nm2": {"Ni*": 16, "Cl*": 7.8, "CH2CHCH*": 2.2, "Ni(CH2CHCH2)*": 2.1}, "most_limiting_step": "Ni(CH2CHCH2)* → Ni(CH2CCH2)* + H*, in the dose and purge of SiH2Cl2. Its barrier on the bare face is 1.74 eV. Made ten times faster both ways, it raises the growth a few cycles later from 0.043 to 0.13, the most of 5 tried that pile up no residue. Over the last 20 of 200 more cycles the mean growth is 0.1 with that haste, and 0.044 without."}}, "RPBE": {"outcomes": {"50 to 100 °C": "no growth of NiSi2", "125 to 225 °C": "no growth of NiSi2, with solid C favoured", "250 to 325 °C": "unlimited growth, off the film's composition, with solid C favoured", "350 to 650 °C": "unlimited growth, off the film's composition"}, "°C": [100, 150, 200, 250, 300, 350, 400], "Ni in a cycle": [0, 0, 0.039, 2.2, 12, 140, 1200], "Si in a cycle": [0, 0, 0, 0, 0, 0, 0.006], "Ni from the precursor alone, with no sink for its carbon": [0, 0.023, 0.029, 1.4, 12, 140, 1200], "Ni from the precursor alone, if its residues can form solids, and its carbon graphite, with no barrier": [0, 0.023, 0.029, 1.4, 12, 140, 1200], "still_changing_in_the_last_cycle": "125 to 150 and 200 °C", "earlier_cycles_that_did_grow_where_the_last_doesn't,_if_ten_or_more": {"225 °C": 26}, "C left in broken ligands by its first dose": [9.4, 6.4, 1.7, 4.7, 7.1, 8.9, 0], "at_225_°C_where_the_cycles_give_no_growth": {"left_on_each_nm2": {"Ni*": 8.5, "CH2CHCH*": 2.2, "Ni(CH2CHCH2)*": 0.47}, "Ni in a cycle, as the mean of the last 20 of 200 more": 0.76, "most_limiting_step": "Ni(CH2CHCH2)* → Ni(CH2CCH2)* + H*, in the dose and purge of SiH2Cl2. Its barrier on the bare face is 1.71 eV. Made ten times faster both ways, it raises the growth a few cycles later from 0.0036 to 1.1, the most of 7 tried that pile up no residue. Over the last 20 of 200 more cycles the mean growth is 2.8 with that haste, and 0.76 without."}}, "rev-vdW-DF2, if every adsorbate crowds every other": {"50 to 150 °C": "no growth of NiSi2", "175 to 200 °C": "no growth of NiSi2, with solid C favoured", "225 to 275 °C": "no growth of NiSi2", "300 °C": "unlimited growth, off the film's composition", "325 to 400 °C": "unlimited growth, off the film's composition, with solid C favoured", "425 to 650 °C": "unlimited growth, off the film's composition"}, "rev-vdW-DF2, if a metal atom can join or leave the film with one halogen, as at a kink": {"50 to 125 °C": "no growth of NiSi2", "150 to 225 °C": "no growth of NiSi2, with solid C favoured", "250 to 650 °C": "unlimited growth, off the film's composition, with solid C favoured"}}, "one_simulated_cycle": {"about": "Cycle 100 of rev-vdW-DF2's simulation at 250 °C, on each nm². Only the largest amounts are given.", "doses": [{"dose": "Ni(CH2CHCH2)2", "gases_given_off_less_taken_up": {"Ni(CH2CHCH2)2(g)": -0.63, "CH2CCH2(g)": 0.42, "CH3CHCH2(g)": 0.41}, "left_after_its_purge": {"Ni*": 16, "Cl*": 3.9, "Ni(CH2CHCH2)*": 3.5, "NiCl*": 2.3}, "change_in_solids": {"Ni(s)": 0.2}}, {"dose": "SiH2Cl2", "gases_given_off_less_taken_up": {"CH3CHCH2(g)": 0.21, "CH2CCH2(g)": 0.21, "HCl(g)": 0.0073}, "left_after_its_purge": {"Ni*": 16, "Cl*": 3.9, "Ni(CH2CHCH2)*": 3.0, "NiCl*": 2.3}, "change_in_solids": {"Ni(s)": 0.41}}]}, "simulated_window_up_to_400_°C": {"rev-vdW-DF2": "none", "r²SCAN+rVV10": "none", "optB88-vdW": "none", "RPBE": "none", "agreement": "No functional has one.", "rev-vdW-DF2, if every adsorbate crowds every other": "none", "rev-vdW-DF2, if a metal atom can join or leave the film with one halogen, as at a kink": "none", "self-limited growth, without the window's other conditions": {"rev-vdW-DF2": "none", "r²SCAN+rVV10": "none", "optB88-vdW": "225 and 300 °C", "RPBE": "none"}}}